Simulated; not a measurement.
{"formula": "LaAgOS", "space_group": "P4/nmm", "property": "Seebeck coefficient against doping and temperature", "of": {"carriers": "holes"}, "method": {"name": "Boltzmann equation at a constant relaxation time, on r²SCAN's bands with spin–orbit coupling", "program": "The DFT code and BoltzTraP2 26.3.1", "known_error": "In our only tests with gaps over 1 eV in r²SCAN, on three oxides and TiCoSb, whose gaps reach 2.2 eV, it fell short of all 14 measured coefficients, typically by a third. Our checks add no k-points between the lines that a note describes, so a value can occasionally be off by several times what they show, above all where many bands cross near an edge, as in a supercell."}, "notes": ["Each mass is that of one parabolic band with as many holes and the same conductivity or Seebeck coefficient.", "The values without an axis are for grains of all orientations side by side.", "While one sign of carrier conducts, the coefficient depends on how the relaxation time changes with energy, and not on its length. The second set of values has scattering in proportion to the density of states, which in doped crystals missed measurements by more, nearly always falling short, and sometimes had the wrong sign.", "The highest power factor is sought among the dopings of 10¹⁷ to 10²¹ per cm³ that give the coefficient the carriers' own sign, and leave the Fermi level within 0.5 eV of the gap.", "Doping only moves the Fermi level in the static crystal's bands, which is crude at 10²¹ per cm³. Phonon drag and polarons are left out, and whether the crystal can be so doped or so heated isn't calculated.", "The remaining notes are on the crystal's structure and ground state.", "r²SCAN puts Cu's and Ag's filled d levels too high, so such a compound's gap is typically 0.6 to 1.1 eV too narrow, and can close."], "structure": {"origin_choice": 2, "cell": {"a": 4.069, "c": 9.1}, "sites": [["Ag", "2a", 0.75, 0.25, 0], ["La", "2c", 0.25, 0.25, 0.3646], ["O", "2b", 0.75, 0.25, 0.5], ["S", "2c", 0.25, 0.25, 0.8081]], "relaxed_in": "r²SCAN", "starting_structure": "a measured one from the Crystallography Open Database"}, "values": {"net_doping_per_cm3": [1e+18, 1e+19, 1e+20, 1e+21], "seebeck_coefficient_microvolt_per_K": {"300 K": [556, 360, 176, 51], "600 K": [653, 456, 262, 101], "900 K": [712, 513, 318, 141]}, "seebeck_coefficient_with_scattering_by_density_of_states_microvolt_per_K": {"300 K": [478, 285, 118, 5], "600 K": [581, 383, 192, 40], "900 K": [639, 441, 246, 76]}, "seebeck_coefficient_by_axis_microvolt_per_K": {"a": {"300 K": [560, 364, 180, 56], "600 K": [659, 461, 268, 105], "900 K": [716, 518, 322, 143]}, "c": {"300 K": [541, 344, 160, 15], "600 K": [624, 427, 232, 74], "900 K": [686, 488, 293, 129]}}, "conductivity_over_relaxation_time_1e18_per_ohm_m_s": {"300 K": [0.03, 0.3, 3.0, 21], "600 K": [0.025, 0.25, 2.4, 18], "900 K": [0.02, 0.2, 2.0, 16]}, "conductivity_over_relaxation_time_by_axis_1e18_per_ohm_m_s": {"a": {"300 K": [0.036, 0.36, 3.6, 27], "600 K": [0.031, 0.31, 3.1, 24], "900 K": [0.026, 0.26, 2.5, 21]}, "c": {"300 K": [0.018, 0.18, 1.7, 7.6], "600 K": [0.013, 0.13, 1.2, 6.7], "900 K": [0.009, 0.09, 0.86, 6.0]}}, "undoped_seebeck_coefficient_microvolt_per_K": {"900 K": -420}, "undoped_seebeck_coefficient_with_scattering_by_density_of_states_microvolt_per_K": {"900 K": -930}, "undoped_seebeck_coefficient_by_axis_microvolt_per_K": {"a": {"900 K": -358}, "c": {"900 K": -637}}, "undoped_conductivity_over_relaxation_time_1e18_per_ohm_m_s": {"900 K": 0.0001}, "undoped_conductivity_over_relaxation_time_by_axis_1e18_per_ohm_m_s": {"a": {"900 K": 0.00012}, "c": {"900 K": 6.7e-05}}, "undoped_carriers_of_each_sign_per_cm3": {"900 K": 1400000000000000.0}, "fermi_level_below_the_valence_band_top_eV": {"300 K": [-0.09, -0.03, 0.04, 0.18], "600 K": [-0.26, -0.14, -0.01, 0.16], "900 K": [-0.45, -0.27, -0.09, 0.13]}, "conductivity_mass_in_electron_masses": {"300 K": [0.93, 0.93, 0.95, 1.4], "600 K": [1.1, 1.1, 1.2, 1.5], "900 K": [1.4, 1.4, 1.4, 1.8]}, "seebeck_mass_in_electron_masses": {"300 K": [1.6, 1.6, 1.7, 1.7], "600 K": [1.7, 1.7, 1.7, 1.8], "900 K": [1.8, 1.8, 1.8, 1.9]}, "highest_power_factor_over_relaxation_time_1e10_W_per_m_K2_s": {"300 K": 9.5, "600 K": 22, "900 K": 33}, "doping_at_that_power_factor_per_cm3": {"300 K": 2e+20, "600 K": 4e+20, "900 K": 7e+20}, "seebeck_coefficient_at_that_power_factor_microvolt_per_K": {"300 K": 139, "600 K": 158, "900 K": 165}, "gap_of_these_bands_eV": 1.76}, "ground_state": {"method": "r²SCAN", "program": "dft", "energy_above_hull_meV_per_atom": 0, "magnetic_order": "none"}, "notes_on_the_results": {"notes": ["The bands have a gap of 1.76 eV, against a gap of 1.77 eV without spin–orbit coupling. r²SCAN puts empty f bands too low and filled ones too high, so these results would be unreliable if the narrow f bands of La lay near a band edge, which this calculation doesn't tell.", "Within 0.3 eV of their top, the valence bands have maxima at Γ (one valley) and at Γ (one valley, 0.02 eV lower).", "The sums count the calculated bands' states within 1.2 eV of the band edges, with BoltzTraP2's limit on the Fermi function's argument (fd._FD_XMAX) set to 60. For the second set, our script finds the mean squared velocity at each energy in bins of 0.005 meV, on up to eight randomly shifted k-meshes.", "BoltzTraP2 interpolated the bands from 422 k-points that symmetry leaves distinct, and misses further points near the edges by about 1 meV. The crystal's lattice planes lie up to 9.1 Å apart, so each k-point near a band edge was put on a line of 16 across the zone, at right angles to those planes. As a check, the sums were repeated with lines of half as many, and with a Fourier series that is smoother from one line to the next, each time with other random shifts. That changes the given tables of Seebeck coefficients and conductivities by 2% or less, with a coefficient's size taken as at least 86 μV/K and at most 500.", "The undoped values hang on the gap, and the coefficient above all on the assumption that electrons and holes have the same relaxation time. At 900 K they hold only for a perfect crystal, since a real one's defects can outnumber so few carriers. At 300 and 600 K so few carriers cross the gap that they aren't given."]}, "run_times": {"this_property": ["r²SCAN+SOC single point with band energies, 3 runs (8 atoms, 64 k-points): from 11 s (bands at 52 k-points) to 12 s (bands at 36 k-points) on 16 vCPUs (AMD EPYC), summing to 35 s.", "r²SCAN+SOC single point with band energies, 2 runs (8 atoms, 64 k-points, bands at 162 k-points): 2.2 to 3.5 min each on 4 vCPUs (Intel Xeon).", "BoltzTraP2, band interpolation and Boltzmann transport, 3 runs (8 atoms, 6 bands): from 9 s (229 irreducible k-points) to 10 s (422 irreducible k-points) on 4 vCPUs (AMD EPYC), summing to 29 s.", "BoltzTraP2, band interpolation and search for valleys (8 atoms, 6 bands, 104 irreducible k-points): 3 s on 4 vCPUs (Intel Xeon).", "Together these used 35 vCPU-minutes."]}}